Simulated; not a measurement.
{"formula": "Cs2SeCl6", "space_group": "Fm-3m", "property": "electronic permittivity and Born charges", "method": {"name": "HSE06 perturbation theory, with the ions held, on the structure from r²SCAN+rVV10", "program": "dft", "known_error": "In our tests of HSE06 on 19 crystals without moments, the electronic permittivity was typically 2% from the measured one, and at worst 35% too low."}, "notes": ["The indices and the reflectance, at normal incidence, hold well below the gap and above the vibrations, and the polarisability is by Clausius and Mossotti's relation.", "Tensors have x along a and y in the plane of a and b, and a Born tensor is that of the atom at its site's listed position, with a row for each direction of the field.", "The structure's stability wasn't tested in HSE06.", "The remaining notes are on the crystal's structure and ground state.", "The gap of a halide in r²SCAN+rVV10 is typically 25 to 35% too narrow, by our tests."], "structure": {"cell": {"a": 10.204}, "sites": [["Cs", "8c", 0.25, 0.25, 0.25], ["Se", "4a", 0, 0, 0], ["Cl", "24e", 0.2373, 0, 0]], "relaxed_in": "r²SCAN+rVV10", "starting_structure": "a measured one from the Crystallography Open Database"}, "values": {"electronic_permittivity": 3.37, "refractive_index": 1.84, "principal_refractive_indices": [1.836, 1.836, 1.836], "birefringence": 0.0, "reflectance_below_the_gap": 0.087, "electronic_polarisability_Å3_per_formula_unit": 28.0, "electronic_permittivity_tensor": [[3.37, 0, 0], [0, 3.37, 0], [0, 0, 3.37]], "born_charges_e": [{"site": "Cs", "mean": 1.33}, {"site": "Se", "mean": 4.26}, {"site": "Cl", "mean": -1.15, "tensor": [[-2.37, 0, 0], [0, -0.54, 0], [0, 0, -0.54]]}]}, "ground_state": {"method": "r²SCAN+rVV10", "program": "dft", "energy_above_hull_meV_per_atom": 0, "magnetic_order": "none"}, "run_times": {"this_property": ["HSE06 single point (9 atoms, 16 k-points): 9 s on 16 vCPUs (AMD EPYC).", "HSE06 DFPT permittivity and Born charges with their ground state (9 atoms, 16 k-points, further k-points of its own for the field's response): 30 s on 16 vCPUs (AMD EPYC).", "Together these used 10 vCPU-minutes."]}}